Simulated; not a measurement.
{"formula": "NaBC6H3F5", "space_group": "P2_1", "property": "orbital make-up of the electronic states", "method": {"name": "r²SCAN+rVV10, with Löwdin's projections of the states", "program": "our DFT code", "known_error": "In our tests on 61 crystals, our DFT code and VASP agreed within 0.05 eV on a centre and 1 point on a share nine times in ten, but another choice of orbitals often changes a share by 10 to 60% of itself, and typically moves a centre by 0.1 eV, or by 0.3 for an early metal's d and 0.7 for a metal's p."}, "notes": ["Our DFT code projects the states on free atoms' orbitals, made orthogonal by Löwdin's method, and our own script averages over energy, so counts and shares are approximate.", "A shell's centre is the mean energy of the middle 80% of its filled states, over all its element's atoms, and its marks are the means around their 10% and 90% points. Its count includes its share of the bonds, so a formally empty shell has one too.", "Energies are from the valence-band top, and states are counted down to −12 eV. A shell may have gaps between its marks, so its centre is a mean and needn't be a level. Weight in a distant band can pull a mark far out, and the centre too.", "The shares of the highest filled and the lowest empty state are means over any states that are degenerate with them. Those within 0.3 eV can differ, since a flatter band nearby can outweigh that state.", "The remaining notes are on the crystal's structure and ground state.", "The gap in r²SCAN+rVV10 is typically 20 to 30% too narrow, by our tests."], "caution": "Some of these results are doubtful; see the notes after them.", "values": {"filled_shells": {"B 2p": {"electrons_per_atom": 2.7, "centre_eV": -2.42, "lower_mark_eV": -4.1, "upper_mark_eV": -1.9}, "C 2p": {"electrons_per_atom": 2.4, "centre_eV": -5.4, "lower_mark_eV": -10.2, "upper_mark_eV": -0.3}, "H 1s": {"electrons_per_atom": 1.0, "centre_eV": -3.42, "lower_mark_eV": -7.6, "upper_mark_eV": -1.5}, "F 2p": {"electrons_per_atom": 5.3, "centre_eV": -6.08, "lower_mark_eV": -9.4, "upper_mark_eV": -3.3}}, "shares_within_0.3_eV_of_the_valence_band_top_percent": {"C 2p": 72, "F 2p": 19, "H 1s": 5, "B 2p": 2, "the rest": 1}, "shares_within_0.3_eV_of_the_conduction_band_bottom_percent": {"C 2p": 33, "F 2p": 13, "the rest": 54}, "shares_of_the_highest_filled_state_percent": {"C 2p": 75, "F 2p": 20, "H 1s": 3, "B 2p": 1, "the rest": 1}, "shares_of_the_lowest_empty_state_percent": {"C 2p": 31, "F 2p": 13, "the rest": 57}}, "structure": {"cell": {"a": 4.5, "b": 6.14, "c": 12.531, "beta": 89.49}, "sites": [["Na", "2a", 0.2062, 0, 0.4115], ["B", "2a", 0.2924, 0.2337, 0.5954], ["C", "2a", 0.2518, 0.8872, 0.7214], ["C", "2a", 0.3204, 0.5354, 0.1425], ["C", "2a", 0.3299, 0.7601, 0.8084], ["C", "2a", 0.3765, 0.088, 0.6976], ["C", "2a", 0.4109, 0.6548, 0.23], ["C", "2a", 0.451, 0.3344, 0.1234], ["H", "2a", 0.0505, 0.1804, 0.5605], ["H", "2a", 0.2872, 0.4265, 0.6193], ["H", "2a", 0.4818, 0.212, 0.5246], ["F", "2a", 0.0331, 0.8066, 0.6577], ["F", "2a", 0.1119, 0.6101, 0.0774], ["F", "2a", 0.1947, 0.5712, 0.8284], ["F", "2a", 0.2746, 0.8501, 0.2444], ["F", "2a", 0.3685, 0.2152, 0.0404]], "relaxed_in": "r²SCAN+rVV10", "starting_structure": "a measured one from the Crystallography Open Database"}, "ground_state": {"method": "r²SCAN+rVV10", "program": "our DFT code", "energy_above_hull_meV_per_atom": 727, "magnetic_order": "none"}, "notes_on_the_results": {"notes": ["What a shell has below the lowest energy that is counted, as in the 2s bands of N, O and F, is left out, so its count can be short. That limit may run through a band here, so the marks and centres of C 2p may depend on it.", "The rest of the states lies in shells that aren't named, such as most elements' outer s, or in no orbital, as between the atoms. At the conduction-band bottom it is so large that the named shells are a poor description. Most metals' empty p shells aren't projected on, so their neighbours' counts and shares take in part of that weight.", "The remaining notes are on the crystal's structure and ground state.", "Its volume ends 8% smaller than in the measured structure from which it began. The calculation leaves out thermal and zero-point expansion."]}, "run_times": {"this_property": ["Our DFT code, r²SCAN+rVV10 single point with density of states (32 atoms, 72 k-points, 540-point k-mesh for the density of states): 73 s on 16 vCPUs (AMD EPYC)."]}}